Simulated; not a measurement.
{"formula": "Sr2Mg12Sn7", "space_group": "P-3", "property": "lattice thermal conductivity", "of": {"temperature_K": 300}, "method": {"name": "harmonic phonons by finite displacements in r²SCAN", "program": "Our DFT code for the forces and phonopy 4.13 for the interpolation, with our own scripts for the force constants and sums", "known_error": "In our tests of r²SCAN, 11 of 136 crystals with a measured structure had an imaginary mode, and in 7 crystals whose lowest mode was at 20i to 73i cm⁻¹, VASP's lay within 9 cm⁻¹ of it."}, "notes": ["The electrons are smeared by 0.15 eV, which weakens any anomaly that comes from the Fermi surface.", "In a metal an imaginary mode can depend on the functional: in our test on a compound without moments, one of about 70i cm⁻¹ in r²SCAN was a real 75 in PBEsol.", "The k-points can move a metal's low modes far: in our tests a denser mesh raised one by half in one metal, and made a large imaginary one real in another.", "The values leave out spin–orbit coupling."], "caution": "Some of these results are doubtful; see the notes after them.", "values": {"conductivity_W_per_m_K": null}, "structure": {"cell": {"a": 11.663, "c": 4.597}, "sites": [["Sr", "2d", "1/3", "2/3", 0.2439], ["Mg", "6g", 0.0482, 0.4285, 0.7502], ["Mg", "6g", 0.1111, 0.2593, 0.2424], ["Sn", "1a", 0, 0, 0], ["Sn", "6g", 0.1227, 0.7061, 0.7434]], "relaxed_in": "r²SCAN", "starting_structure": "a calculated one from the Alexandria database"}, "ground_state": {"method": "r²SCAN", "program": "our DFT code", "energy_above_hull_meV_per_atom": 15, "magnetic_order": "none"}, "notes_on_the_results": {"notes": ["No conductivity was calculated, since the Boltzmann equation needs every phonon to be real.", "There are imaginary modes at 2 of the 4 wavevectors that were calculated. The lowest calculated mode is 33i cm⁻¹ at Γ. It has 83% of its kinetic energy on Sn and 16% on Mg, and moves the atoms mostly along c. Sn moves furthest. So the crystal, as calculated, would distort at 0 K, unless zero-point motion prevents it. Heat can make such a structure stable, which harmonic phonons can't show.", "The remaining notes are on the crystal's structure and ground state.", "Another structure of this formula, one built by analogy with a form of Sr₂Mg₁₂Pt₇, in space group P-6, lies 11 meV per atom below the crystal.", "The ground state's bands, in r²SCAN, touch or overlap only slightly, and that functional can close a real gap."]}, "run_times": {"this_property": ["Our DFT code, r²SCAN single point, 157 runs: from 14 s (21 atoms, 72 k-points) to 5.9 min (42 atoms, 96 k-points) on 16 vCPUs, summing to 4.0 h.", "phonopy, phonon spectrum and thermal properties from given force constants (21 atoms): 2 s on 4 vCPUs (AMD EPYC).", "phonopy, phonon density of states from given force constants (21 atoms): 2 s on 4 vCPUs (AMD EPYC).", "Together these used 63 vCPU-hours."]}}